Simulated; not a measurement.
{"formula": "Ca2RhAl3", "space_group": "P6_3/mmc", "property": "relaxed structure and formation energy", "method": {"name": "r²SCAN", "program": "dft", "known_error": "On alloys and other crystals with few anions or none in our tests, it missed measured formation enthalpies by 0.05 eV per atom and volumes by 1.5% on average. Its competing phases and elements may have used one too. Put on one zero, their energies agreed within 0.13 meV per atom in nine of ten, but about one magnetic run in fifty ended in another state."}, "notes": ["A learned potential took the relaxation's first steps, and DFT finished it. No distortion of lower symmetry was looked for, except any that an order of spins or orbitals brings, so the crystal may be unstable against one.", "The hull is built from a list of measured and predicted phases of these elements, in the same method. Most of those were relaxed by a learned potential and then loosely by DFT, which in a few left the potential's cell as it was.", "In our tests the cohesive energies of 22 transition metals missed by 0.4 eV per atom on average, and a compound carries its elements' errors in proportion.", "The states at the Fermi level are averaged over about 0.1 eV.", "The formation energy is relative to fcc Ca, fcc Rh and fcc Al.", "Our list of phases has no other structure of this formula, so none was compared."], "values": {"formation_energy_eV_per_atom": -0.609, "energy_above_hull_meV_per_atom": 1, "cohesive_energy_eV_per_atom": 4.01, "band_gap_eV": 0.0, "states_at_fermi_level_per_eV_per_atom": 0.49, "unenhanced_sommerfeld_coefficient_mJ_per_K2_per_mol_of_atoms": 1.15, "density_g_per_cm3": 3.71, "volume_Å3_per_atom": 19.69, "magnetic_order": "none", "dimensions_of_bonding": 3, "is_polar": false, "nearest_neighbours_Å": {"Al–Al": 2.67, "Rh–Al": 2.69, "Ca–Al": 3.16}, "neighbours": {"Ca": "9 Al (3 at 3.16 and 6 at 3.27 Å), 3 Rh at 3.25 Å and 4 Ca (3 at 3.36 and 1 at 3.43 Å)", "Rh": "6 Al at 2.69 Å and 6 Ca at 3.25 Å [icosahedron]", "Al": "4 Al (2 at 2.67 and 2 at 2.90 Å), 2 Rh at 2.69 Å and 6 Ca (2 at 3.16 and 4 at 3.27 Å) [icosahedron]"}, "lowest_mixture_of_other_formulas": [{"formula": "Ca3Rh4Al12", "space_group": "P6_3/mmc", "share_of_atoms": 0.576, "formation_energy_eV_per_atom": -0.768}, {"formula": "Ca8Al3", "space_group": "P-1", "share_of_atoms": 0.333, "formation_energy_eV_per_atom": -0.185, "structure_is_from": "the Materials Project"}, {"formula": "RhAl", "space_group": "Pm-3m", "share_of_atoms": 0.091, "formation_energy_eV_per_atom": -1.167, "structure_is_from": "the Materials Project"}], "energy_above_that_mixture_meV_per_atom": 1}, "structure": {"cell": {"a": 5.568, "c": 8.801}, "sites": [["Ca", "4f", "1/3", "2/3", 0.0551], ["Rh", "2a", 0, 0, 0], ["Al", "6h", 0.8402, 0.6804, 0.25]], "relaxed_in": "r²SCAN", "before_relaxation": {"source": "a calculated one from the Open Quantum Materials Database", "space_group": "P6_3/mmc", "cell": {"a": 5.584, "c": 8.843}, "sites": [["Ca", "4f", "1/3", "2/3", 0.0554], ["Rh", "2a", 0, 0, 0], ["Al", "6h", 0.8392, 0.6784, 0.25]]}}, "notes_on_the_results": {"notes": ["The relaxed crystal is itself among the listed phases, one from OQMD.", "No moments survive from a start with parallel spins."]}, "run_times": {"relaxation_and_ground_state": ["The learned potential PET-MAD, first guess at the structure, which DFT may not use (12 atoms): 15 s on 4 vCPUs (Intel Xeon).", "r²SCAN single point, 4 runs (12 atoms): from 11 s (196 k-points, light settings) to 19 s (196 k-points, spin-polarised, light settings) on 4 vCPUs (AMD EPYC), summing to 61 s.", "r²SCAN relaxation (12 atoms, 245 k-points, 5 steps): 8 s on 16 vCPUs (AMD EPYC).", "r²SCAN single point with band energies (12 atoms, 245 k-points, bands at 95 k-points): 10 s on 16 vCPUs (AMD EPYC).", "Together these used 9.9 vCPU-minutes."]}}